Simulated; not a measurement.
{"material": "P4₂/mnm MoO₂(100) on Pm-3m ScRh₃(111)", "family": "joints between two conductors", "design": {"substrate": "ScRh3", "film": "MoO2 P4_2/mnm", "fit": 1}, "method": "One abrupt interface between two stoichiometric slabs in vacuum, at 0 K, with the film strained to the substrate. Indices are on the axes of each space group's standard setting. Each crystal was relaxed beforehand in r²SCAN+rVV10 in VASP. The learned potential PET-MAD ranked its faces and endings, and with D3 chose the arrangement, and but for magnetic metals and some other magnets set the film's thinning and inner displacements and each slab's far face, which DFT holds as they are. r²SCAN+rVV10 in our DFT code (PAW, 480 eV, dipole correction) relaxed up to 6 Å on each side of the interface, and the same atoms of each slab alone, for up to three pairs of endings. The values are those of the pair with the highest work of separation less the cost of its two cuts, which is the potential's less what the bare slabs gain in DFT.", "check_against_measurements": {"summary": "The works were compared with published values for 30 pairs. The 6 pairs of solid elements, whose values rest on estimated surface energies, were 0.27 J/m² off (root mean square), but the 24 of a metal on a carbide, nitride or boride, mostly measured as liquid drops and then raised by 28% (the median by which the solid metals' calculated surface energies exceed their liquids' measured surface tensions), were 1.3 J/m² too high on average, and their differences hardly beat predicting none (1.15 against 1.26 J/m²). The work functions of 41 faces, nearly all of elements, were 0.31 eV off, and 0.11 eV too low on average. Works between other compounds, and the distance, are unchecked. About a fifth of the library was added after this comparison: most of its magnets, ordered alloys and semimetals, every crystal of over 24 atoms, and those with Pr, Nd or a noble gas.", "properties": {"work of separation": {"bar": "missed, with an error in a change of 1.18 J/m², against a bar of 0.45 and 1.44 for predicting no change", "least_change_taken_as_resolved": "1.45 J/m²"}, "contact potential": {"bar": "missed, with an error in a change of 0.41 eV, against a bar of 0.30 and 0.82 for predicting no change", "least_change_taken_as_resolved": "0.45 eV"}}}, "warnings": ["MoO₂ is taken to have no magnetic order, and so has no spin here, whether or not r²SCAN would give it a moment.", "Nothing tests how far the two crystals would react in time, or whether this interface could be grown. Other faces, endings or oxygen contents can give very different values."], "substrate": {"formula": "ScRh3", "space_group": "Pm-3m", "lattice_lengths_A": [3.891, 3.891, 3.891], "face": "(111)", "cells_in_the_ending": 1, "outer_planes_before_relaxing": "ScRh₃, ScRh₃ at 2.2 Å", "on_the_relaxed_bare_face": "each element's outermost atom lies at a depth of 0.0 Å for Sc and 0.1 Å for Rh", "bare_work_function_eV": 4.33}, "film": {"formula": "MoO2", "space_group": "P4_2/mnm", "lattice_lengths_A": [4.912, 4.912, 2.706], "face": "(100)", "cells_in_the_ending": 1, "outer_planes_before_relaxing": "O, Mo at 1.1 Å, O at 2.1 Å, O at 2.5 Å", "on_the_relaxed_bare_face": "each element's outermost atom lies at a depth of 0.0 Å for O and 1.3 Å for Mo", "note": "The lattice lengths are the unstrained crystal's, and the bare levels the strained film's.", "bare_work_function_eV": 6.19}, "fit": "2 cells of MoO₂(100) on 1 of ScRh₃(111), with [001] along [10-1], in 26.2 Å² and 54 atoms; the film is strained by +1.7% and −3.0% in the plane and +1.0% along its normal", "values": {"work_of_separation_J_per_m2": 2.98, "shortest_distance_across_A": 2.08, "contact_potential_eV": 1.86}, "standard_errors": {}, "definitions": {"work_of_separation_J_per_m2": "The energy to part the interface into two relaxed slabs, with the film still strained.", "shortest_distance_across_A": "The shortest distance between an atom of the substrate and one of the film.", "contact_potential_eV": "The film's work function less the substrate's, on the bare faces that join."}, "search": ["the learned potential PET-MAD, with D3's dispersion, relaxed 32 placings, and has a work of separation of 2.71 J/m² for this one", "ScRh₃ ends, before relaxing and in one cell of its face, in ScRh₃, ScRh₃ at 2.2 Å", "MoO₂ ends, before relaxing and in one cell of its face, in O, Mo at 1.1 Å, O at 2.1 Å, O at 2.5 Å"], "other_endings": [], "bonding": "shortest distance across 2.08 Å (O–Rh, the film's atom first); contacts within 1.17 times their covalent radii and 0.7 Å of both atoms' shortest: O–Rh 15.3 per nm² at 2.08–2.43 Å, O–Sc 7.6 per nm² at 2.12–2.17 Å, Mo–Rh 15.3 per nm² at 2.60–2.76 Å", "structure": {"cell_A": [[5.503, 0.0, 0.0], [-2.751, 4.765, 0.0], [0.0, 0.0, 38.4]], "symbols": "Sc Rh Rh Rh Sc Rh Rh Rh Sc Rh Rh Rh Sc Rh Rh Rh Sc Rh Rh Rh Sc Rh Rh Rh O Mo O O Mo O O Mo O O Mo O O Mo O O Mo O O Mo O O Mo O O Mo O O Mo O", "substrate_atoms": 24, "positions_from_the_learned_potential_A": [[2.75, 1.59, 6.86], [-1.37, 3.97, 6.94], [0.0, 1.6, 6.94], [1.37, 3.97, 6.94], [-0.0, 3.18, 9.14], [4.11, 0.8, 9.1], [2.75, 3.16, 9.1], [1.39, 0.8, 9.1], [5.5, 0.0, 11.34], [1.38, 2.38, 11.34], [2.75, 0.0, 11.34], [-1.38, 2.38, 11.34], [2.75, 1.58, 13.62], [-1.38, 3.97, 13.58], [0.0, 1.58, 13.6], [1.38, 3.97, 13.57], [0.01, 3.2, 15.75], [4.15, 0.8, 15.88], [2.76, 3.22, 15.84], [1.33, 0.81, 15.89], [2.7, 4.69, 18.27], [1.36, 2.24, 18.1], [-0.02, 4.75, 17.95], [4.11, 2.26, 18.03], [4.16, 2.17, 31.54], [0.03, 2.34, 30.23], [1.41, 3.48, 29.35], [0.03, 1.03, 28.91], [1.41, 4.75, 27.77], [2.78, 3.69, 26.77], [4.16, 1.32, 26.4], [0.03, 2.35, 25.32], [1.43, 3.43, 24.32], [0.03, 1.1, 23.89], [1.55, 4.69, 22.86], [2.83, 3.54, 21.85], [4.21, 1.18, 21.33], [-0.09, 2.46, 20.41], [1.43, 3.64, 19.64], [1.41, 2.17, 31.54], [2.79, 2.34, 30.23], [-1.34, 3.48, 29.35], [2.78, 1.03, 28.91], [-1.34, 4.75, 27.77], [0.03, 3.69, 26.77], [1.41, 1.32, 26.4], [2.78, 2.35, 25.32], [-1.38, 3.45, 24.32], [2.79, 1.0, 23.82], [-1.47, 4.74, 22.85], [0.0, 3.69, 21.94], [1.38, 1.31, 21.25], [2.9, 2.31, 20.34], [-1.35, 3.79, 19.52]], "relaxed_positions_A": [[2.75, 1.59, 6.86], [-1.37, 3.97, 6.94], [0.0, 1.6, 6.94], [1.37, 3.97, 6.94], [-0.0, 3.18, 9.14], [4.11, 0.8, 9.1], [2.75, 3.16, 9.1], [1.39, 0.8, 9.1], [5.5, 0.0, 11.34], [1.38, 2.38, 11.34], [2.75, 0.0, 11.34], [-1.38, 2.38, 11.34], [2.75, 1.58, 13.61], [-1.38, 3.97, 13.58], [0.0, 1.58, 13.61], [1.38, 3.96, 13.58], [0.01, 3.18, 15.77], [4.14, 0.78, 15.87], [2.75, 3.21, 15.83], [1.36, 0.79, 15.9], [2.7, 4.7, 18.21], [1.36, 2.25, 18.08], [-0.01, 4.75, 18.01], [4.1, 2.26, 18.03], [4.17, 2.2, 31.54], [0.05, 2.37, 30.22], [1.42, 3.51, 29.34], [0.05, 1.06, 28.91], [1.42, 4.79, 27.77], [2.8, 3.72, 26.76], [4.17, 1.35, 26.4], [0.05, 2.39, 25.32], [1.45, 3.46, 24.31], [0.04, 1.13, 23.89], [1.57, 4.72, 22.85], [2.84, 3.53, 21.85], [4.21, 1.19, 21.31], [-0.1, 2.48, 20.41], [1.43, 3.64, 19.62], [1.42, 2.2, 31.54], [2.8, 2.37, 30.22], [-1.33, 3.51, 29.34], [2.8, 1.06, 28.91], [-1.33, 4.79, 27.77], [0.05, 3.72, 26.76], [1.42, 1.35, 26.4], [2.8, 2.39, 25.32], [-1.36, 3.48, 24.31], [2.8, 1.02, 23.81], [-1.47, 4.78, 22.83], [0.02, 3.72, 21.92], [1.36, 1.32, 21.26], [2.9, 2.34, 20.33], [-1.36, 3.82, 19.5]], "largest_force_eV_per_A": 0.045}, "run_times": ["structure search with the learned potential PET-MAD and D3 (54 atoms): 139 s on 16 vCPUs (AMD EPYC).", "r²SCAN+rVV10 relaxation of a slab in our DFT code, 3 runs (24 to 54 atoms): 32 to 120 s each on 16 vCPUs (AMD EPYC).", "r²SCAN+rVV10 single point of a slab in our DFT code, 3 runs (24 to 54 atoms): 34 to 90 s each on 16 vCPUs (AMD EPYC)."]}